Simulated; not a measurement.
{"formula": "Ba3Sb2O", "space_group": "Pbam", "property": "vacancy", "of": {"defect": "O vacancy", "charge": 0}, "method": {"name": "r²SCAN+rVV10 supercell, relaxed in a fixed cell", "program": "dft", "known_error": "In 25 pure metals the vacancy's energy was 0.3 eV from the measured one on average and up to 1.1 eV off, and O's in twelve oxides 0.8 eV and up to 1.9; no alloy or metallic compound was checked, and of magnetic compounds only two oxides, whose O vacancies were 0.3 and 0.9 eV too high."}, "notes": ["It is in a supercell of 72 atoms that repeats every 12.4 Å.", "In the compound the chemical potential of O is at most its element's, and wherever it is lower, the vacancy costs less by as much.", "Only the neutral defect was calculated, though in a crystal with a gap a charged one may cost less.", "The values leave out spin–orbit coupling.", "The remaining notes are on the crystal's structure and ground state.", "Without spin–orbit coupling, a narrow gap in r²SCAN+rVV10 of a compound of Sb, Te, Hg or Tl can be too wide as well as too narrow."], "structure": {"cell": {"a": 12.45, "b": 12.689, "c": 5.087}, "sites": [["Ba", "4g", 0.0289, 0.1734, 0], ["Ba", "4g", 0.1812, 0.5157, 0], ["Ba", "4h", 0.2445, 0.7391, 0.5], ["Sb", "4h", 0.0121, 0.3879, 0.5], ["Sb", "4h", 0.1121, 0.9785, 0.5], ["O", "4g", 0.2299, 0.1942, 0]], "relaxed_in": "r²SCAN+rVV10", "starting_structure": "a measured one from the Crystallography Open Database"}, "values": {"formation_energy_with_its_atom_put_in_its_element_eV": 4.99, "the_same_with_no_atom_moved_eV": 5.73, "element_as": "O₂ molecules", "change_of_net_moment_muB": 1.9}, "ground_state": {"method": "r²SCAN+rVV10", "program": "dft", "energy_above_hull_meV_per_atom": 0, "magnetic_order": "none"}, "notes_on_the_results": {"notes": ["Relaxing moves the nearest atoms: 4 Ba by 0.24 to 0.76 Å outwards. The distances that shorten by 0.4 Å or more, to under 3.6 Å, are 2 Ba–O from 4.10 to 2.87 Å.", "The crystal's gap in r²SCAN+rVV10 is 0.66 eV, and the vacancy leaves 2.0 electrons in levels about 0.1 eV under the conduction band. In so small a cell, the vacancy's energy can lie 0.5 eV from a lone one's.", "A learned potential (PET-OMat) gave DFT its first guess, and found no other low minimum by pushing the atoms around this vacancy. From the undistorted crystal, DFT reached the same energy."]}, "run_times": {"this_property": ["The learned potential PET-OMat, relaxations of a supercell with a vacancy (71 atoms, 1 defect position): 57 s on 16 vCPUs (AMD EPYC).", "r²SCAN+rVV10 relaxation in a fixed cell, 5 runs (4 k-points): from 47 s (72 atoms, 6 steps) to 90 s (71 atoms, spin-polarised, 4 steps) on 16 vCPUs (AMD EPYC), summing to 5.5 min.", "r²SCAN+rVV10 single point, 7 runs: from 17 s (24 atoms, 81 k-points) to 4.2 min (71 atoms, 3×3×3 k-mesh, spin-polarised) on 16 vCPUs (AMD EPYC), summing to 9.0 min.", "r²SCAN+rVV10 single point (24 atoms, 12 k-points): 26 s on 4 vCPUs (AMD EPYC).", "Together these used 4.2 vCPU-hours.", "Its runs, timed or not, include those on the perfect crystal, but not any shared ones behind its element's energy."]}}